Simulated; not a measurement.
{"property": "adsorption energy", "adsorbate": "MeOH", "adsorbate_name": "methanol", "adsorbate_formula": "CH4O", "surface": "bare amorphous InGaZnO₄", "series": ["Adsorption of water and the alcohols, ROH, on bare amorphous InGaZnO₄, changing the group R"], "definition": "The energy of the slab with one adsorbate, less those of the relaxed clean slab and the free adsorbate, so that a negative one means binding. It has no zero-point, thermal or spin–orbit term.", "method": "Plane-wave PAW DFT, with a dipole correction and Gaussian smearing of 0.01 eV, extrapolated to none. r²SCAN+rVV10 relaxed the slabs at a cutoff of 570 eV with the Γ point. rev-vdW-DF2, RPBE-D3, HSE06-D3 and ωB97M-V are self-consistent single points on those structures, at 510 eV (570 for ωB97M-V). D3 is the dftd3 library's, with zero damping for RPBE and Becke–Johnson damping for HSE06. The free adsorbate is in a box, at Γ. The DFT code's cutoffs are the middle of a smooth edge, and its single points have its search for lower electronic states. The slab's runs have no spin, and that with the adsorbate was tested for a magnetic state.", "slab": "The slab was cut from a glass that the learned potential PET-MAD-S 1.6 quenched from the melt, and that r²SCAN+rVV10 relaxed to zero stress. Its lower part is held, and carries three split water molecules. That potential placed the water, and annealed the slab, and r²SCAN+rVV10 then chose among several forms. Its cell has 51 O, 12 Zn, 12 In, 12 Ga and 6 H, and one adsorbate on one side, which is 0.86 per nm².", "search": "The learned potential PET-MAD with D3 proposed poses from 80 starts and 48 further moves. DFT took a few steps in 10 trials, and went on to relax 4. The search was for the whole molecule, and didn't look for its reactions, whose products may lie much lower. Starts were put in contact, so a barrier may lie between the gas and a structure here.", "known_errors": "Against 25 measured energies of small molecules on bare MgO, TiO₂ and ZnO, r²SCAN+rVV10 passed our check. It missed them by 0.12 eV on average (20% of their mean), always binding too strongly, and changes between like cases by 0.08 eV (23%). The other methods' errors in the energies were 9% in rev-vdW-DF2, 17% in RPBE-D3, 24% in HSE06-D3 and 19% in ωB97M-V. None of those faces was a glass, so this case counts as unchecked. In 76 adsorptions of molecules on silicon and, less often, its oxide and nitride, mostly weak ones, the mean differences from our values corrected to CCSD(T) were 8% (0.05 eV) for r²SCAN+rVV10, 10% for rev-vdW-DF2, 12% for ωB97M-V, 15% for RPBE-D3 and 17% for HSE06-D3. In 70 random cases, two searches that were at least as thorough as this one differed by over 0.05 eV in five (by up to 1.2 eV, or about 50%), and in a sixth only one of them found a minimum with the molecule whole. So a lower structure is missed in a few per cent or more. In 25 cases, 1.3 to 2 times the area moved the energy by 0.02 eV on average (1%), and 0.19 at most. In 27 cases on nine crystalline faces, a slab half as thick again moved it by 0.01 eV on average (1%) and 0.08 at most, but on rutile TiO₂(110) the thickness moved it by up to 0.3 eV (12%). ", "notes": ["This is one patch of 1.2 nm² of one glass, whose sites differ from each other and from other patches'."], "adsorption_energy_eV": {"r²SCAN+rVV10": -1.57, "rev-vdW-DF2": -1.4, "RPBE-D3": -1.31, "HSE06-D3": -1.5, "ωB97M-V": -1.53}, "agreement": "The 5 functionals agree on the sign. They span 0.26 eV, or 17% of r²SCAN+rVV10's value.", "log10_of_the_desorption_rate_per_s": {"about": "Only an estimate, which takes the binding energy for the barrier. Its prefactor of 1e15 per second is assumed, and could be off by two or three powers of ten. Each 0.1 eV of error in the energy is about another, and r²SCAN+rVV10 mostly binds too strongly, so the true rate is probably higher, and may lie outside the range. A reaction may come first.", "150 °C": {"r²SCAN+rVV10": -4, "range_over_the_functionals": [-4, -1]}, "300 °C": {"r²SCAN+rVV10": 1, "range_over_the_functionals": [1, 3]}}, "in_r²SCAN+rVV10": {"geometry": {"about": "A bond here is a distance within 0.4 Å of the sum of two covalent radii, or 0.3 Å with H.", "binding": "Its O is bonded to 1 Zn of the surface. It donates 1 hydrogen bond.", "bonds_to_the_surface": {"adsorbate O (which had bonds to 1 C and 1 H) to surface Zn (which had bonds to 3 O)": {"ang": [2.02], "bond_index_ICOBI": [0.19]}}, "hydrogen_bonds_ang": [{"adsorbate O–H···O": 1.62}], "height_of_its_lowest_O_over_the_outermost_O_ang": 0.15, "its_most_changed_bonds_free_and_adsorbed_ang": {"O–H": [[0.96, 1.016]], "C–O": [[1.42, 1.442]], "C–H": [[1.095, 1.088], [1.095, 1.09], [1.088, 1.092]]}, "angles_free_and_adsorbed_deg": {"at its bonded O": [[108.1], [109.5]]}, "largest_move_in_the_slab_but_for_H_ang": {"O": 0.34}, "shortest_distance_to_its_periodic_images_ang": 8.37}, "parts_of_the_energy_eV": {"straining_the_slab": 0.28, "straining_the_adsorbate": 0.09, "joining_the_two_in_those_shapes": -1.94}, "rVV10's_term_within_the_whole_eV": -0.16, "bader_charges_e": {"net_on_the_adsorbate's_atoms": 0.04, "at_its_closest_bonds_before_and_after": {"adsorbate O (which had bonds to 1 C and 1 H)": [-1.11, -1.2], "surface Zn (which had bonds to 3 O)": [1.28, 1.33]}}, "dipole_of_the_free_adsorbate_debye": 1.6, "shift_of_the_vacuum_level_on_adsorption_eV": -0.67, "vibrations": {"about": "Harmonic and unscaled. The slab is fixed but for atoms bonded to the adsorbate (unless 6.5 or more times as heavy as their partner), so some modes are partly the slab's. The zero-point change is with all of it fixed. The adsorbed list has only modes with over 12% of their kinetic energy on the adsorbate. Modes against the surface are rough, and those under 100 cm⁻¹ aren't listed.", "free_per_cm": [3829, 3113, 3035, 2982, 1507, 1494, 1472, 1373, 1172, 1082, 1041, 301], "adsorbed_per_cm": [3131, 3104, 3023, 2756, 1519, 1491, 1480, 1468, 1179, 1166, 1052, 1002, 381, 223, 172, 130, 125], "change_of_zero_point_energy_on_adsorption_eV": 0.06}, "other_relaxed_structures": [{"binding": "Its O is bonded to 1 Zn of the surface. It donates 1 hydrogen bond.", "closest_bonds": ["adsorbate O (which had bonds to 1 C and 1 H) to surface Zn (which had bonds to 3 O), 2.00 Å"], "energy_from_the_same_zero_eV": -1.51}, {"binding": "Its O is bonded to 1 Ga of the surface.", "closest_bonds": ["adsorbate O (which had bonds to 1 C and 1 H) to surface Ga (which had bonds to 4 O), 2.08 Å"], "energy_from_the_same_zero_eV": -1.25}], "structure": {"about": "In Å, from the slab's nearest atom, with z along the outward normal.", "cell_ang": [[10.829, 0.0, 0.0], [0.318, 10.751, 0.0], [0.0, 0.0, 28.0]], "adsorbate": ["C 1.38 2.76 1.62", "O 1.72 1.91 0.51", "H 1.52 2.21 2.55", "H 2.05 3.62 1.60", "H 0.34 3.10 1.54", "H 1.07 1.13 0.47"], "nearest_atoms_of_the_slab": ["O 0.00 0.00 0.00", "Zn 1.75 2.79 -1.31", "Ga -0.56 0.85 -1.56", "Ga 1.01 -1.25 -0.92", "O -0.12 2.58 -1.87", "O 3.05 1.50 -2.18", "O 2.84 -1.23 -0.52", "O 0.69 -0.31 -2.47", "O 2.07 4.63 -1.61", "Zn 4.02 0.01 -1.19", "O 4.01 6.52 0.36"]}}, "orbital_levels_from_the_vacuum_eV": {"about": "A thin slab's edges differ from a thick crystal's, and may be those of either face. An empty level within 1.2 eV of the vacuum is left out.", "r²SCAN+rVV10": {"clean_slab_over_the_whole_zone": {"highest_filled": -7.22, "lowest_empty": -5.28}, "free_adsorbate": {"highest_filled": -6.6}, "with_the_adsorbate_on_the_mesh": {"highest_filled": -6.65, "lowest_empty": -4.6, "shares_of_those_on_the_adsorbate": [0.0, 0.01]}}, "HSE06": {"clean_slab_over_the_whole_zone": {"highest_filled": -8.01, "lowest_empty": -4.99}, "free_adsorbate": {"highest_filled": -7.58}, "with_the_adsorbate_on_the_mesh": {"highest_filled": -7.44, "lowest_empty": -4.3, "shares_of_those_on_the_adsorbate": [0.0, 0.01]}}}, "runs_below": "They are those on the slab with its adsorbate, and any that ran out of memory. The references' had like inputs, and are left out with their warnings. The first steps were stopped after six on purpose, which the DFT code can call a failure.", "run_times": ["search for poses with the learned potential PET-MAD-S 1.6.0 and D3 (99 atoms): 1,167 s on 16 vCPUs (AMD EPYC).", "r²SCAN+rVV10 first steps from several poses in the DFT code, 3 runs (99 atoms): 148 to 378 s each on 8 vCPUs (AMD EPYC).", "r²SCAN+rVV10 relaxation, 3 runs (99 atoms): 40 to 115 s each on 8 vCPUs (AMD EPYC).", "r²SCAN+rVV10 forces at displaced structures, for vibrations, in the DFT code (99 atoms): 1,463 s on 8 vCPUs (AMD EPYC).", "r²SCAN+rVV10 single point, 3 runs (99 atoms): 136 to 266 s each on 8 vCPUs (AMD EPYC).", "rev-vdW-DF2 and RPBE single points (99 atoms): 49 s on 8 vCPUs (AMD EPYC).", "HSE06 single point (99 atoms): 17 s on one H200.", "ωB97M-V single point (99 atoms): 17 s on one H200."]}